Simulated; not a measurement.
{"formula": "TiZn", "space_group": "P4/mmm", "property": "optical response and colour of a metal", "method": {"name": "r²SCAN", "program": "dft", "known_error": "In our tests on 21 metals, its reflectance near 633 nm missed the measured one by 4 percentage points in the median, but by 19 to 28 in copper, TiN and AuAl₂, and in an earlier test by 38 in VN."}, "notes": ["The spectrum is that of independent particles, without local fields or spin–orbit coupling. The free electrons' damping isn't calculated, but taken as 0.1 eV. The transitions between bands are smeared by 0.1 eV, and their lifetimes, which would smooth peaks and dips, are left out.", "A reflectance is a flat surface's at normal incidence, and the colour is that of its mirror reflection in daylight. They and ε are means over polarisations. The film is free-standing and has that mean ε, and the sunlight is AM1.5G. The sphere is far smaller than the wavelength, and a value for a range is a mean over photon energy. The dip is the lowest clear local minimum from 390 to 750 nm, and its place is only rough.", "These are the figures of the magnetic order that is given, and can change much with that order. The plasma energy and colour can be far off if the moments are false.", "The lowest plasmon is taken as the first energy at which ε₁ rises through zero with an ε₂ under 2, or under 5 if that zero is sharp. The strongest peak of energy loss can lie far higher. Over 8 eV ε₁ often grazes zero, so the plasmon can be many eV wide, and another zero could have counted. Its energy hasn't been tested against measurement.", "The remaining notes are on the crystal's structure and ground state.", "r²SCAN can give a metal moments that are too large, or that the real one lacks, and can choose the wrong order."], "values": {"unscreened_plasma_energy_of_free_electrons_eV": 4.73, "least_unscreened_plasma_energy_over_polarisations_eV": 3.76, "polarisation_of_plasmon_and_onset": "across c", "lowest_plasmon_eV": 15.06, "interband_onset_eV": null, "reflectance_percent": {"450 nm": 51, "550 nm": 50, "633 nm": 52, "650 nm": 52}, "permittivity_at_633_nm": {"ε1": 0.54, "ε2": 18}, "dip_in_reflectance": {"wavelength_nm": 520, "reflectance_percent": 49}, "interband_ε2": {"0.5 eV": 19, "0.75 eV": 19, "1 eV": 24, "1.25 eV": 24, "1.5 eV": 23, "2 eV": 18, "3 eV": 15, "5 eV": 5.3}, "colour_CIELAB": {"L*": 76, "a*": 3, "b*": -1, "C*": 3}, "sunlight_absorbed_by_an_opaque_piece_percent": 44, "daylight_through_a_10_nm_film_percent": 26, "width_of_hyperbolic_range_eV": 0.0, "absorption_of_a_small_sphere_in_water_um2_per_um3": {"400 to 700 nm": 15, "700 to 1350 nm": 6.0}, "mean_interband_ε2_from_800_to_2500_nm": 22}, "structure": {"cell": {"a": 2.822, "c": 3.858}, "sites": [["Ti", "1a", 0, 0, 0], ["Zn", "1d", 0.5, 0.5, 0.5]], "relaxed_in": "r²SCAN", "starting_structure": "a calculated one from the Open Quantum Materials Database"}, "ground_state": {"method": "r²SCAN", "program": "dft", "energy_above_hull_meV_per_atom": 0, "magnetic_order": "antiferromagnetic"}, "notes_on_the_results": {"notes": ["The free electrons' plasma energy is 4.73 eV (5.1 across c and 3.8 along c). The plasmon is given for light polarised across c, where the crystal conducts best. That polarisation's ε₁ first rises through zero at 1.73 eV, but with an ε₂ of 18 that is too damped to count as a plasmon. The lowest zero that is sharp, or has little loss, is the plasmon at 15.06 eV. By axis, the lowest plasmons are: none under 8 eV (a zero at 1.73 eV is too damped) across c and 4.39 eV (a zero at 0.74 eV is too damped) along c.", "Up to 8 eV, the mean ε₂ of the transitions between bands has local peaks of 24 at 1.3 eV and 14 at 6.4 eV. For light polarised across c, the ε₂ of the transitions between bands is already over 1 at 0.3 eV, the lowest energy that is looked at, so no onset is given. A clear window, in which it stays under 1 just above the plasmon, is looked for only where the plasmon lies under 5 eV.", "At 633 nm, by axis, ε is 1.7 + 17i across c and −1.9 + 21i along c. Depending on the polarisation, it reflects 50% across c and 56% along c, a contrast of 6 points.", "Between 0.5 and 5 eV, a small sphere of it in water absorbs with its most prominent peak at 4.23 eV, where its cross-section for each volume is 66 μm² per μm³ and ε is −1.6 + 4.6i for the polarisation that absorbs most. The sphere's plasmon needs ε₁ near −3.5 and a small ε₂.", "From 1.78 eV to 2.86 eV, ε₁ is negative for one polarisation and positive for another, and that is the widest of several such stretches. But to count as hyperbolic it has to be larger in size than ε₂ in both, and no such range is 0.05 eV wide. Within that stretch it comes nearest at 2.72 eV, where ε is 4.6 + 18i across c and −3.5 + 14i along c.", "The remaining notes are on the crystal's structure and ground state.", "The crystal's relaxation began in space group Cmmm with 2 atoms in the primitive cell, and ended within 0.03 Å of the higher symmetry of space group P4/mmm."]}, "run_times": {"this_property": ["r²SCAN single point with independent-particle optics (4 atoms, 3,456 k-points, 55 bands, k·p interpolation between the k-points, spin-polarised): 1.8 min on 4 vCPUs (Intel Xeon)."]}}